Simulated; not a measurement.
{"formula": "Sc6C2S", "space_group": "P-31m", "property": "plasma frequency and Fermi velocity", "method": {"name": "r²SCAN", "program": "The DFT code and BoltzTraP2 26.3.1", "known_error": "In our tests on 28 metals, its plasma frequencies missed the measured ones by 13% in the median and were mostly too high, most of all in the magnets Fe and FeSn, at 1.7 and 2.6 times the measured."}, "notes": ["BoltzTraP2 interpolated the bands from 162 irreducible k-points. The sums over the Fermi surface are at 300 K, without spin–orbit coupling. The plasma frequency is Drude's, unscreened. All electrons are taken to have one mean free path λ, which isn't calculated. Correlations that make electrons heavier are left out.", "These are the figures of the magnetic order that is given, and can change much with that order."], "caution": "The crystal's structure or ground state is in some doubt; see the notes after the results.", "values": {"plasma_frequency_eV": 2.06, "rms_fermi_velocity_1e5_m_per_s": 2.05, "resistivity_times_mean_free_path_1e-16_ohm_m2": 25.7, "lowest_plasma_frequency_eV": 1.94, "highest_plasma_frequency_eV": 2.27, "resistivity_times_mean_free_path_along_best_axis_1e-16_ohm_m2": 22.3, "resistivity_times_mean_free_path_along_worst_axis_1e-16_ohm_m2": 27.8}, "structure": {"cell": {"a": 5.929, "c": 5.611}, "sites": [["Sc", "6k", 0.3644, 0, 0.2314], ["C", "2c", "1/3", "2/3", 0], ["S", "1a", 0, 0, 0]], "relaxed_in": "r²SCAN", "starting_structure": "a calculated one from the Alexandria database"}, "ground_state": {"method": "r²SCAN", "program": "dft", "energy_above_hull_meV_per_atom": 50, "magnetic_order": "antiferromagnetic"}, "notes_on_the_results": {"notes": ["The plasma frequency is 1.94 eV in the ab plane and 2.27 along c, with a root mean square of 2.06. On their own k-mesh, these sums have 0.73 states per eV and atom at the Fermi level.", "The resistivity times λ is 27.8 × 10⁻¹⁶ Ω m² in the ab plane and 22.3 along c, with a harmonic mean of 25.7.", "The remaining notes are on the crystal's structure and ground state.", "Only some starts reach its moments, and DFT often gives such a metal moments that the real one lacks, so this one's may not be real."]}, "run_times": {"this_property": ["r²SCAN single point with band energies, 3 runs (9 atoms, 9×9×9 k-mesh, spin-polarised): from 24 s (bands at 70 k-points) to 27 s (bands at 162 k-points) on 16 vCPUs (AMD EPYC), summing to 77 s.", "BoltzTraP2, band interpolation and Boltzmann transport, 2 runs (9 atoms, 10 bands): 4 s (70 irreducible k-points) and 4 s (162 irreducible k-points) on 4 vCPUs (AMD EPYC).", "Together these used 21 vCPU-minutes."]}}